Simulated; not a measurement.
{"formula": "SrFe2Al9", "space_group": "P6/mmm", "property": "electric field gradients and quadrupole couplings", "method": {"name": "r²SCAN", "program": "dft", "known_error": "In our tests on 74 crystals, none a known magnet or with a U, 83 quadrupole couplings lay typically 10% from the measured ones, but small ones can be far off, and in four salts with nearly degenerate d orbitals Fe's Mössbauer splittings were mostly 1.6 to 3 times too large."}, "notes": ["The gradients are for atoms at rest. Vzz is the tensor's principal value of largest size. A coupling is the size of eQVzz/h, for the isotope's tabulated quadrupole moment Q (Stone, IAEA, INDC(NDS)-0833, 2021). A site's number counts its element's sites in the structure's order.", "The gradients are those of the magnetic state, whose order, uneven filling of the orbitals or slight distortion can give a site a gradient or an asymmetry that the structure's symmetry forbids. Where it makes a site's atoms differ, the largest is given. An NQR line leaves out the hyperfine field of that order, which would split it.", "The remaining notes are on the crystal's structure and ground state.", "r²SCAN can give a metal moments that are too large, or that the real one lacks, and can choose the wrong order."], "caution": "Some of these results are doubtful; see the notes after them.", "structure": {"cell": {"a": 7.952, "c": 3.877}, "sites": [["Sr", "1a", 0, 0, 0], ["Fe", "2c", "1/3", "2/3", 0], ["Al", "3f", 0.5, 0, 0], ["Al", "6m", 0.2152, 0.4304, 0.5]], "relaxed_in": "r²SCAN", "starting_structure": "a calculated one, made by putting other elements into a structure from the Materials Project or the Crystallography Open Database and relaxing it with the learned potential PET-OMat"}, "values": {"sites": {"Sr": {"Vzz_1e21_V_per_m2": -1.82, "asymmetry": 0.0, "isotope": "87Sr", "quadrupole_coupling_size_MHz": 13.4, "highest_NQR_line_MHz": 2.24}, "Fe": {"Vzz_1e21_V_per_m2": 2.39, "asymmetry": 0.0}, "Al1": {"Vzz_1e21_V_per_m2": -6.2, "asymmetry": 0.34, "Vzz_axis": "at right angles to c (towards a neighbouring Fe)", "isotope": "27Al", "quadrupole_coupling_size_MHz": 22.0, "highest_NQR_line_MHz": 6.45}, "Al2": {"Vzz_1e21_V_per_m2": 1.26, "asymmetry": 0.8, "Vzz_axis": "at right angles to c", "isotope": "27Al", "quadrupole_coupling_size_MHz": 4.48, "highest_NQR_line_MHz": 1.22}}}, "ground_state": {"method": "r²SCAN", "program": "dft", "energy_above_hull_meV_per_atom": 0, "magnetic_order": "antiferromagnetic"}, "notes_on_the_results": {"notes": ["By Löwdin's projections, Al1's p orbital along the axis of Vzz holds 0.88 electrons, and the two across it 0.64 each on average; Al2's p orbital along the axis of Vzz holds 0.68 electrons, and the two across it 0.75 each on average. These counts move charge from anions to cations, so they compare only between sites with like neighbours, and to about 0.03 electron. In our tests such counts followed large changes of a gradient, but not always those of about 10%.", "At Sr and Fe, a coarser mesh of k-points may change the gradient by up to a quarter, or by 0.04 × 10²¹ V/m² where it is small.", "Where the asymmetry is near 1, Vzz's sign and axis say little."]}, "run_times": {"this_property": ["r²SCAN single point with electric field gradients, 2 runs (24 atoms, spin-polarised): 24 s (7×7×7 k-mesh) and 32 s (8×8×8 k-mesh) on 16 vCPUs (AMD EPYC).", "r²SCAN single point (24 atoms, 7×7×7 k-mesh, spin-polarised): 29 s on 16 vCPUs (AMD EPYC).", "Together these used 23 vCPU-minutes."]}}